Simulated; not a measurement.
{"formula": "C30H28Co2N6O10", "space_group": "P-1", "property": "one free layer's structure and bands, and the energy to peel it off the crystal", "method": {"name": "r²SCAN+rVV10, with HSE06 for the gap that is marked so", "program": "dft", "known_error": "Layers with moments or a Hubbard U are all but untested against measurement, and in our tests of r²SCAN+rVV10 on others its exfoliation energies lay within the wide scatter of measurements for three crystals and 35% under the one measurement for a fourth, the gaps of 11 monolayers were on average a fifth narrower than tunnelling spectra give on a substrate (which itself narrows them), and the ionisation energies of three dichalcogenides were within 0.15 eV of the usual values on a substrate, so that with the narrow gaps their affinities came out 0.4 to 0.6 eV too large, while wide-gap BN's ionisation energy was 1.5 eV too small. Those tests were all without HSE06."}, "notes": ["The layers touch through hydrogen atoms and may be held by hydrogen bonds, which hold none of the crystals in our tests.", "Here k is in the reciprocal vectors of the layer's cell.", "The layer's values leave out spin–orbit coupling.", "The free layer keeps the order of spins that it has within the crystal, and no other was tried.", "The shortest contact between the crystal's layers is H–O.", "The layer was relaxed with about 14 Å of vacuum between its images, keeping its symmetry, and wasn't tested for distortions or unstable vibrations. Its cell is converged to about 0.3% by its stress, with any steps made between relaxations in fixed cells.", "The space group and the ground state are the bulk crystal's, as are the sizes of the errors in the later notes, though their warnings about the method hold for the layer too.", "The remaining notes are on the crystal's structure and ground state.", "Without a U, the gap in r²SCAN+rVV10 of a compound with moments on an open d shell can be several times too narrow.", "r²SCAN+rVV10 can choose the wrong magnetic order, or give one to a crystal that really has none."], "caution": "Some of these results are doubtful; see the notes after them.", "values": {"exfoliation_energy_meV_per_Å2": 21.6, "exfoliation_energy_meV_per_atom": 41, "exfoliation_energy_without_relaxing_the_layer_meV_per_Å2": 26.9, "layer_band_gap_eV": 1.92, "layer_gap_is_direct": null, "layer_least_direct_gap_eV": 1.92, "layer_least_direct_gap_at": "Γ", "layer_band_gap_hse06_eV": 4.0, "layer_ionisation_energy_eV": 4.37, "layer_electron_affinity_eV": 2.45, "layer_magnetic_order": "antiferromagnetic", "layer_thickness_between_outermost_nuclei_Å": 6.14, "layer_strain_when_freed_percent": {"least": -3.6, "greatest": 1.6}, "layer_spacing_in_the_crystal_Å": 4.85, "shortest_contact_between_layers_Å": 1.82}, "structure": {"free_layer": {"layer_group_in_its_standard_setting": "p-1", "cell": {"a": 10.243, "b": 14.355, "gamma": 104.44}, "columns": ["element", "x", "y", "height_Å", "moment_within_its_sphere_μB"], "atoms": [["N", 0.229, 0.9453, -2.158, -0.01], ["N", 0.8235, 0.4486, -0.972, 0.0], ["N", 0.1269, 0.6715, -0.114, -0.03], ["N", 0.8731, 0.3285, 0.114, 0.03], ["N", 0.1765, 0.5514, 0.972, 0.0], ["N", 0.771, 0.0548, 2.158, 0.01], ["H", 0.0878, 0.6924, -3.071, 0.0], ["H", 0.3016, 0.936, -2.795, 0.0], ["H", 0.1437, 0.9439, -2.677, 0.0], ["H", 0.7332, 0.5071, -2.506, 0.0], ["H", 0.9802, 0.7451, -2.488, 0.0], ["H", 0.9932, 0.4819, -2.3, 0.0], ["H", 0.5186, 0.3791, -1.702, 0.0], ["H", 0.483, 0.0309, -1.459, 0.0], ["H", 0.8165, 0.5914, -1.304, 0.0], ["H", 0.6183, 0.7705, -1.303, 0.0], ["H", 0.0705, 0.0444, -1.005, 0.0], ["H", 0.0544, 0.3293, -0.957, 0.0], ["H", 0.3053, 0.6271, -0.577, 0.0], ["H", 0.3064, 0.3619, -0.45, 0.0], ["H", 0.6936, 0.6381, 0.45, 0.0], ["H", 0.6947, 0.3729, 0.577, 0.0], ["H", 0.9456, 0.6707, 0.957, 0.0], ["H", 0.9295, 0.9556, 1.005, 0.0], ["H", 0.3817, 0.2295, 1.303, 0.0], ["H", 0.1835, 0.4086, 1.304, 0.0], ["H", 0.517, 0.9691, 1.459, 0.0], ["H", 0.4814, 0.6209, 1.702, 0.0], ["H", 0.0068, 0.5181, 2.3, 0.0], ["H", 0.0198, 0.2549, 2.488, 0.0], ["H", 0.2668, 0.4929, 2.506, 0.0], ["H", 0.8563, 0.0561, 2.677, 0.0], ["H", 0.6984, 0.064, 2.795, 0.0], ["H", 0.9123, 0.3076, 3.071, 0.0], ["Co", 0.173, 0.8062, -1.014, -2.53], ["Co", 0.827, 0.1938, 1.014, 2.53], ["C", 0.9422, 0.437, -1.501, 0.0], ["C", 0.7515, 0.5192, -1.435, 0.0], ["C", 0.2714, 0.028, -1.344, 0.0], ["C", 0.4069, 0.0622, -1.021, 0.0], ["C", 0.5105, 0.4326, -0.962, 0.0], ["C", 0.9716, 0.3623, -0.82, 0.0], ["C", 0.888, 0.8143, -0.806, 0.0], ["C", 0.1765, 0.0701, -0.768, 0.0], ["C", 0.6208, 0.5097, -0.705, 0.0], ["C", 0.6485, 0.825, -0.54, 0.0], ["C", 0.4095, 0.8374, -0.347, 0.0], ["C", 0.3908, 0.4229, -0.262, 0.0], ["C", 0.7835, 0.8562, -0.167, -0.01], ["C", 0.4466, 0.1345, -0.067, 0.0], ["C", 0.7856, 0.3823, -0.001, 0.0], ["C", 0.2144, 0.6177, 0.001, 0.0], ["C", 0.5534, 0.8655, 0.067, 0.0], ["C", 0.2165, 0.1438, 0.167, 0.01], ["C", 0.6092, 0.5771, 0.262, 0.0], ["C", 0.5905, 0.1626, 0.347, 0.0], ["C", 0.3515, 0.1749, 0.54, 0.0], ["C", 0.3792, 0.4903, 0.705, 0.0], ["C", 0.8235, 0.9299, 0.768, 0.0], ["C", 0.112, 0.1857, 0.806, 0.0], ["C", 0.0284, 0.6377, 0.82, 0.0], ["C", 0.4895, 0.5674, 0.962, 0.0], ["C", 0.5931, 0.9378, 1.021, 0.0], ["C", 0.7286, 0.972, 1.344, 0.0], ["C", 0.2485, 0.4808, 1.435, 0.0], ["C", 0.0578, 0.563, 1.501, 0.0], ["O", 0.0755, 0.7549, -2.855, -0.02], ["O", 0.852, 0.7506, -1.692, 0.0], ["O", 0.3741, 0.7886, -1.402, -0.04], ["O", 0.0086, 0.847, -0.411, -0.04], ["O", 0.6774, 0.1343, -0.339, 0.05], ["O", 0.3226, 0.8657, 0.339, -0.05], ["O", 0.9913, 0.153, 0.411, 0.04], ["O", 0.6259, 0.2114, 1.402, 0.04], ["O", 0.148, 0.2494, 1.692, 0.0], ["O", 0.9245, 0.2451, 2.855, 0.02]], "relaxed_in": "r²SCAN+rVV10"}, "bulk_crystal": {"cell": {"a": 6.49, "b": 10.105, "c": 12.09, "alpha": 108.7, "beta": 102.52, "gamma": 100.74}, "sites": [["N", "2i", 0.1379, 0.4656, 0.3458], ["N", "2i", 0.1712, 0.745, 0.0346], ["N", "2i", 0.3257, 0.6424, 0.5219], ["H", "2i", -0.0223, 0.168, 0.7819], ["H", "2i", 0.0794, 0.6762, 0.0634], ["H", "2i", 0.0969, 0.295, 0.4139], ["H", "2i", 0.1292, 0.8406, 0.0572], ["H", "2i", 0.2453, 0.6835, 0.3565], ["H", "2i", 0.2008, 0.9746, 0.5946], ["H", "2i", 0.2314, 0.2049, 0.1317], ["H", "2i", 0.2431, 0.1517, 0.4951], ["H", "2i", 0.3355, 0.5184, 0.6365], ["H", "2i", 0.3547, 0.8155, 0.6806], ["H", "2i", 0.3982, 0.3537, 0.147], ["H", "2i", 0.3628, 0.5559, 0.0957], ["H", "2i", 0.3951, 0.2182, 0.3377], ["H", "2i", 0.482, 0.986, 0.0912], ["Co", "2i", 0.032, 0.6428, 0.8368], ["C", "2i", 0.0762, 0.9422, 0.8348], ["C", "2i", 0.1527, 0.1857, 0.8175], ["C", "2i", 0.1667, 0.4089, 0.4351], ["C", "2i", 0.2081, 0.4411, 0.8347], ["C", "2i", 0.2358, 0.607, 0.4011], ["C", "2i", 0.2317, 0.077, 0.8433], ["C", "2i", 0.2838, 0.5174, 0.5452], ["C", "2i", 0.2985, 0.3183, 0.8405], ["C", "2i", 0.3315, 0.9848, 0.5525], ["C", "2i", 0.3552, 0.0845, 0.4962], ["C", "2i", 0.3967, 0.7695, 0.09], ["C", "2i", 0.446, 0.7879, 0.6143], ["C", "2i", 0.4567, 0.0987, 0.888], ["C", "2i", 0.4762, 0.8992, 0.5571], ["C", "2i", 0.4759, 0.6598, 0.1153], ["O", "2i", 0.0169, 0.4361, 0.8465], ["O", "2i", 0.1108, 0.0524, 0.1547], ["O", "2i", 0.1502, 0.8318, 0.8209], ["O", "2i", 0.2441, 0.2976, 0.119], ["O", "2i", 0.3161, 0.5521, 0.8241]], "relaxed_in": "r²SCAN+rVV10", "starting_structure": "a measured one from the Crystallography Open Database"}}, "ground_state": {"method": "r²SCAN+rVV10", "program": "dft", "energy_above_hull_meV_per_atom": 167, "magnetic_order": "antiferromagnetic", "kind_of_order_is_decided_in_this_method": false}, "notes_on_the_results": {"notes": ["The layer changes its shape when it's freed, with atoms moving by up to 1.3 Å.", "The layer's gap comes out indirect, with its valence top at k = (0, 0.5) and its conduction bottom at Γ, but by under 0.1 eV, too little for the method to settle.", "In HSE06, by the DFT code, at the same positions and without spin–orbit coupling, the layer's gap is 4.00 eV. The crystal's gap in HSE06 is 3.69 eV.", "The remaining notes are on the crystal's structure and ground state.", "The magnetic order is undecided, since the lowest states are too close to rank with confidence."]}, "run_times": {"this_property": ["r²SCAN+rVV10 single point, 12 runs (76 atoms, spin-polarised): from 85 s to 2.2 min (both of those: 36 k-points) on 16 vCPUs, summing to 21 min.", "r²SCAN+rVV10 relaxation in a fixed cell, 9 runs (76 atoms, spin-polarised): from 3.3 min (6 k-points, cell with vacuum, 11 steps) to 7.2 min (6 k-points, cell with vacuum, 22 steps) on 16 vCPUs (AMD EPYC), summing to 48 min.", "r²SCAN+rVV10 single point with band energies, 2 runs (76 atoms, 6 k-points, spin-polarised, cell with vacuum): 6.5 min (bands at 43 k-points) and 6.7 min (bands at 52 k-points) on 16 vCPUs (AMD EPYC).", "HSE06 single point with band energies, 2 runs (76 atoms, spin-polarised): 2.0 min (12 k-points, bands at 3 k-points) and 3.9 min (4 k-points, bands at 2 k-points, cell with vacuum) on 32 vCPUs (AMD EPYC).", "Together these used 25 vCPU-hours."]}}